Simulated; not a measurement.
{"series": "Guests on Pb's site in Pb2ZrTiO6 (R3m)", "what_changes": "the guest", "about": "These values are gathered from the members' own records, and the series may have further members that aren't given here. A pair of members is compared in the methods that have both. The methods disagree on it if two put it in opposite orders, each by more than any stated margin, and it's otherwise too close to tell if one is within that margin. Signs are counted likewise. A percentage is null where the mean size is within the margin. Agreement between methods doesn't show that they're right.", "quantities": [{"quantity": "the donor level, at which it stops being positive, in eV below the conduction-band bottom", "methods_and_checks": ["Each member is one guest atom in a supercell at one k-point, corrected for the cell's size, and usually by a larger cell in r²SCAN, which in narrow gaps has four. With VASP its structures were searched for in PBEsol and relaxed in r²SCAN, with rVV10 where that is named. The hybrids HSE06 and DD-RSH-CAM, in our DFT code, start mainly from those and from each other's, and r²SCAN's levels are set against HSE06's band edges, so the three aren't independent. Spin–orbit coupling is left out. Where an element has several sites, members may be on different ones. A value that isn't settled is left out, and the members' own records have further doubts. On 104 measured levels r²SCAN was 14% of the gap off on average, which passed our mark. It missed on 3d metals on a site and in Ge. On 105 measured levels HSE06 was 13% of the gap off on average, which passed our mark. It missed on 3d metals on a site, on interstitials and in Ge. On 98 measured levels DD-RSH-CAM was 16% of the gap off on average, which passed our mark. It missed on 3d metals on a site, on interstitials, in Ge, on single acceptors, on interstitial hydrogen and on 3d metals. The tests of the method as it's run here weren't blind: the calculation, and our rules for which values count, were refined after results on those cases had been seen, though nothing was fitted to them. In earlier blind tests against measurement, all three passed our mark on hydrogen and missed it on single donors, and r²SCAN passed it on 3d metals and missed it on single acceptors. A level in the gap is never negative, so the tally of signs says nothing here."], "members": [{"member": "C", "note": "It is (+2/0) in r²SCAN. It is (+2/−1) in DD-RSH-CAM. It isn't settled in HSE06.", "r²SCAN": 1.1, "DD-RSH-CAM": 1.13}, {"member": "Al", "note": "It rests on a trapped carrier's orbital in r²SCAN.", "r²SCAN": 0.7, "HSE06": 0.84, "DD-RSH-CAM": 1.3}, {"member": "Si", "note": "It is (+2/0) in each method.", "r²SCAN": 1.07, "HSE06": 1.03, "DD-RSH-CAM": 1.21}, {"member": "Sc", "note": "None is counted, though there may be one, in r²SCAN. It isn't settled in HSE06 and DD-RSH-CAM."}, {"member": "V", "note": "HSE06 isn't given the part of the larger supercell's change that it has already gained.", "r²SCAN": 1.4, "HSE06": 1.47, "DD-RSH-CAM": 1.85}, {"member": "Cr", "note": "It isn't settled in DD-RSH-CAM.", "r²SCAN": 1.72, "HSE06": 2.05}, {"member": "Fe", "note": "It has no larger supercell.", "r²SCAN": 1.87, "HSE06": 2.22, "DD-RSH-CAM": 2.43}, {"member": "Co", "r²SCAN": 2.14, "HSE06": 2.59, "DD-RSH-CAM": 3.48}, {"member": "Cu", "note": "It isn't settled in HSE06 and DD-RSH-CAM.", "r²SCAN": 2.85}, {"member": "Zn", "note": "It rests on a trapped carrier's orbital in r²SCAN. It isn't settled in HSE06 and DD-RSH-CAM.", "r²SCAN": 3.38}, {"member": "Ga", "note": "It is (+1/−1) in each method.", "r²SCAN": 1.59, "HSE06": 1.49, "DD-RSH-CAM": 1.58}, {"member": "As", "note": "None is counted, though there may be one, in r²SCAN.", "HSE06": 0.65, "DD-RSH-CAM": 1.14}, {"member": "Y", "note": "None is counted, though there may be one, in r²SCAN. It isn't settled in HSE06 and DD-RSH-CAM."}, {"member": "Nb", "r²SCAN": 0.65, "HSE06": 0.76, "DD-RSH-CAM": 1.12}, {"member": "Rh", "r²SCAN": 2.38, "HSE06": 2.62, "DD-RSH-CAM": 3.07}, {"member": "Pd", "note": "It rests on a trapped carrier's orbital in r²SCAN.", "r²SCAN": 3.09, "HSE06": 3.34, "DD-RSH-CAM": 3.57}, {"member": "Ag", "note": "It is (+1/−1) in HSE06 and DD-RSH-CAM. It rests on a trapped carrier's orbital in r²SCAN.", "r²SCAN": 3.17, "HSE06": 3.28, "DD-RSH-CAM": 3.68}, {"member": "In", "note": "It is (+1/−1) in r²SCAN and HSE06.", "r²SCAN": 1.58, "HSE06": 1.74, "DD-RSH-CAM": 2.08}, {"member": "Sn", "note": "It is (+2/0) in each method.", "r²SCAN": 2.53, "HSE06": 2.62, "DD-RSH-CAM": 2.88}, {"member": "Sb", "note": "None is counted, though there may be one, in r²SCAN.", "HSE06": 0.6, "DD-RSH-CAM": 1.08}, {"member": "La", "note": "It isn't settled in r²SCAN.", "HSE06": 0.62, "DD-RSH-CAM": 1.1}, {"member": "Ce", "note": "It isn't settled in r²SCAN.", "HSE06": 0.69, "DD-RSH-CAM": 1.16}, {"member": "Gd", "note": "None is counted, though there may be one, in r²SCAN. It isn't settled in HSE06 and DD-RSH-CAM. Its 4f electrons are held in the core."}, {"member": "Er", "note": "It rests on a trapped carrier's orbital in r²SCAN. Its 4f electrons are held in the core.", "r²SCAN": 0.55, "HSE06": 0.77, "DD-RSH-CAM": 1.24}, {"member": "W", "note": "It is (+2/0) in each method.", "r²SCAN": 1.02, "HSE06": 1.0, "DD-RSH-CAM": 1.22}, {"member": "Ir", "r²SCAN": 2.4, "HSE06": 2.41, "DD-RSH-CAM": 2.6}, {"member": "Pt", "note": "It is (+2/0) in each method.", "r²SCAN": 3.08, "HSE06": 3.09, "DD-RSH-CAM": 3.29}, {"member": "Bi", "note": "It rests on a trapped carrier's orbital in r²SCAN. It isn't settled in HSE06 and DD-RSH-CAM.", "r²SCAN": 0.57}], "agreement": {"margin": 0.05, "all methods": {"on_each_member's_sign": {"agree": 22, "disagree": 0}, "on_each_pair's_order": {"agree": 191, "disagree": 13, "too_close_to_tell": 18}}, "DD-RSH-CAM against r²SCAN": {"on_each_member's_sign": {"agree": 17, "disagree": 0}, "on_each_pair's_order": {"agree": 115, "disagree": 12, "too_close_to_tell": 9}, "mean_difference": 0.436, "mean_absolute_difference_as_percent_of_the_mean_size": 24.5, "mean_absolute_difference_in_changes_between_members_as_percent_of_their_mean_size": 33.0}, "HSE06 against r²SCAN": {"on_each_member's_sign": {"agree": 17, "disagree": 0}, "on_each_pair's_order": {"agree": 124, "disagree": 2, "too_close_to_tell": 10}, "mean_difference": 0.14, "mean_absolute_difference_as_percent_of_the_mean_size": 8.7, "mean_absolute_difference_in_changes_between_members_as_percent_of_their_mean_size": 17.2}}}, {"quantity": "the acceptor level, at which it turns negative, in eV above the valence-band top", "methods_and_checks": ["Each member is one guest atom in a supercell at one k-point, corrected for the cell's size, and usually by a larger cell in r²SCAN, which in narrow gaps has four. With VASP its structures were searched for in PBEsol and relaxed in r²SCAN, with rVV10 where that is named. The hybrids HSE06 and DD-RSH-CAM, in our DFT code, start mainly from those and from each other's, and r²SCAN's levels are set against HSE06's band edges, so the three aren't independent. Spin–orbit coupling is left out. Where an element has several sites, members may be on different ones. A value that isn't settled is left out, and the members' own records have further doubts. On 104 measured levels r²SCAN was 14% of the gap off on average, which passed our mark. It missed on 3d metals on a site and in Ge. On 105 measured levels HSE06 was 13% of the gap off on average, which passed our mark. It missed on 3d metals on a site, on interstitials and in Ge. On 98 measured levels DD-RSH-CAM was 16% of the gap off on average, which passed our mark. It missed on 3d metals on a site, on interstitials, in Ge, on single acceptors, on interstitial hydrogen and on 3d metals. The tests of the method as it's run here weren't blind: the calculation, and our rules for which values count, were refined after results on those cases had been seen, though nothing was fitted to them. In earlier blind tests against measurement, all three passed our mark on hydrogen and missed it on single donors, and r²SCAN passed it on 3d metals and missed it on single acceptors. A level in the gap is never negative, so the tally of signs says nothing here."], "members": [{"member": "C", "note": "It is (+2/−1) in DD-RSH-CAM. It isn't settled in r²SCAN and HSE06.", "DD-RSH-CAM": 3.29}, {"member": "Al", "note": "None is counted, though there may be one, in each method."}, {"member": "Si", "note": "None was found in each method."}, {"member": "Sc", "note": "None is counted, though there may be one, in r²SCAN. It isn't settled in HSE06 and DD-RSH-CAM."}, {"member": "V", "note": "It is (0/−2) in r²SCAN. HSE06 isn't given the part of the larger supercell's change that it has already gained.", "r²SCAN": 3.37, "HSE06": 3.14, "DD-RSH-CAM": 3.23}, {"member": "Cr", "note": "It isn't settled in DD-RSH-CAM.", "r²SCAN": 3.28, "HSE06": 3.06}, {"member": "Fe", "note": "It has no larger supercell.", "r²SCAN": 2.99, "HSE06": 3.21, "DD-RSH-CAM": 3.27}, {"member": "Co", "r²SCAN": 2.6, "HSE06": 3.07, "DD-RSH-CAM": 3.25}, {"member": "Cu", "note": "It isn't settled in HSE06 and DD-RSH-CAM.", "r²SCAN": 2.16}, {"member": "Zn", "note": "It is (0/−2) in r²SCAN and DD-RSH-CAM. It isn't settled in HSE06.", "r²SCAN": 3.18, "DD-RSH-CAM": 3.71}, {"member": "Ga", "note": "It is (+1/−1) in each method.", "r²SCAN": 2.29, "HSE06": 2.43, "DD-RSH-CAM": 2.84}, {"member": "As", "note": "None is counted, though there may be one, in r²SCAN. It isn't settled in HSE06 and DD-RSH-CAM."}, {"member": "Y", "note": "None is counted, though there may be one, in r²SCAN. It isn't settled in HSE06 and DD-RSH-CAM."}, {"member": "Nb", "r²SCAN": 3.31, "HSE06": 3.48, "DD-RSH-CAM": 4.02}, {"member": "Rh", "r²SCAN": 1.73, "HSE06": 1.87, "DD-RSH-CAM": 2.36}, {"member": "Pd", "r²SCAN": 2.4, "HSE06": 2.39, "DD-RSH-CAM": 2.55}, {"member": "Ag", "note": "It is (+1/−1) in HSE06 and DD-RSH-CAM. It rests on a trapped carrier's orbital in r²SCAN.", "r²SCAN": 0.83, "HSE06": 0.64, "DD-RSH-CAM": 0.74}, {"member": "In", "note": "It is (+1/−1) in r²SCAN and HSE06.", "r²SCAN": 2.3, "HSE06": 2.17, "DD-RSH-CAM": 2.4}, {"member": "Sn", "note": "None was found in each method."}, {"member": "Sb", "note": "None is counted, though there may be one, in r²SCAN. It isn't settled in HSE06 and DD-RSH-CAM."}, {"member": "La", "note": "None is counted, though there may be one, in each method."}, {"member": "Ce", "note": "None is counted, though there may be one, in each method."}, {"member": "Gd", "note": "None is counted, though there may be one, in r²SCAN. It isn't settled in HSE06 and DD-RSH-CAM. Its 4f electrons are held in the core."}, {"member": "Er", "note": "None is counted, though there may be one, in each method. Its 4f electrons are held in the core."}, {"member": "Hf", "note": "None is counted, though there may be one, in each method."}, {"member": "W", "note": "It is (0/−2) in r²SCAN. It is (0/−3) in HSE06 and DD-RSH-CAM.", "r²SCAN": 3.13, "HSE06": 3.18, "DD-RSH-CAM": 3.31}, {"member": "Ir", "r²SCAN": 1.8, "HSE06": 1.87, "DD-RSH-CAM": 2.2}, {"member": "Pt", "note": "None is counted, though there may be one, in each method."}, {"member": "Bi", "note": "It rests on a trapped carrier's orbital in r²SCAN. It isn't settled in HSE06 and DD-RSH-CAM.", "r²SCAN": 3.51}], "agreement": {"margin": 0.05, "all methods": {"on_each_member's_sign": {"agree": 13, "disagree": 0}, "on_each_pair's_order": {"agree": 61, "disagree": 8, "too_close_to_tell": 8}}, "DD-RSH-CAM against r²SCAN": {"on_each_member's_sign": {"agree": 12, "disagree": 0}, "on_each_pair's_order": {"agree": 54, "disagree": 5, "too_close_to_tell": 7}, "mean_difference": 0.329, "mean_absolute_difference_as_percent_of_the_mean_size": 14.7, "mean_absolute_difference_in_changes_between_members_as_percent_of_their_mean_size": 39.3}, "HSE06 against r²SCAN": {"on_each_member's_sign": {"agree": 12, "disagree": 0}, "on_each_pair's_order": {"agree": 55, "disagree": 4, "too_close_to_tell": 7}, "mean_difference": 0.04, "mean_absolute_difference_as_percent_of_the_mean_size": 6.8, "mean_absolute_difference_in_changes_between_members_as_percent_of_their_mean_size": 27.1}}}, {"quantity": "formation energy from the elements at 0 K, with the Fermi level in mid-gap, in eV", "methods_and_checks": ["The guest comes from its element at 0 K, and any atom that it replaces returns to its own, so no compound limits their chemical potentials. The Fermi level is in the middle of HSE06's gap, and each method has its own lowest charge there. The elements have r²SCAN's structures and magnetic orders in each method, but for weak moments and moves worth under 0.05 eV, and any change that r²SCAN found in a larger supercell is added in each. Unless it's noted otherwise, the r²SCAN and rev-vdW-DF2 values are VASP's, shifted by our DFT code's difference from it on single points in r²SCAN. The HSE06 value comes from the same code and supercells as its levels, with no dispersion forces. The rev-vdW-DF2 value comes from single points in VASP on r²SCAN's structures and spins, at each charge within 0.5 eV of the lowest in r²SCAN. HSE06's and rev-vdW-DF2's formation energies haven't been checked against measurements."], "members": [{"member": "C", "note": "The shift of VASP's values is 0.25 eV downwards.", "r²SCAN": 1.99, "HSE06": 1.25, "rev-vdW-DF2": 2.04}, {"member": "Al", "r²SCAN": -2.28, "HSE06": -2.64, "rev-vdW-DF2": -1.96}, {"member": "Si", "r²SCAN": -1.84, "HSE06": -2.25, "rev-vdW-DF2": -1.56}, {"member": "Sc", "note": "HSE06's value rests on elemental Sc, and a hybrid is poorly suited to a metal with partly filled d bands.", "r²SCAN": -4.55, "HSE06": -4.85, "rev-vdW-DF2": -4.34}, {"member": "V", "note": "The charge in mid-gap is +3 in r²SCAN, +1 in HSE06, +3 in rev-vdW-DF2. HSE06's value rests on elemental V, and a hybrid is poorly suited to a metal with partly filled d bands. The shift of VASP's values is 0.33 eV downwards. HSE06 isn't given the part of the larger supercell's change that it has already gained.", "r²SCAN": -1.37, "HSE06": -2.05, "rev-vdW-DF2": -1.07}, {"member": "Cr", "note": "The charge in mid-gap is +1 in r²SCAN, 0 in HSE06, +1 in rev-vdW-DF2. HSE06's value rests on elemental Cr, and a hybrid is poorly suited to a magnetic metal.", "r²SCAN": -0.46, "HSE06": -1.0, "rev-vdW-DF2": 0.21}, {"member": "Fe", "note": "The charge in mid-gap is +1 in r²SCAN, 0 in HSE06, +1 in rev-vdW-DF2. HSE06's value rests on elemental Fe, and a hybrid is poorly suited to a magnetic metal. The shift of VASP's values is 0.22 eV downwards. It has no larger supercell.", "r²SCAN": 0.74, "HSE06": -0.21, "rev-vdW-DF2": 1.22}, {"member": "Co", "note": "The charge in mid-gap is 0 in r²SCAN, 0 in HSE06, +1 in rev-vdW-DF2. HSE06's value rests on elemental Co, and a hybrid is poorly suited to a magnetic metal.", "r²SCAN": 1.4, "HSE06": 0.0, "rev-vdW-DF2": 2.18}, {"member": "Cu", "note": "The charge in mid-gap is 0 in r²SCAN, −1 in rev-vdW-DF2.", "r²SCAN": 1.89, "rev-vdW-DF2": 1.99}, {"member": "Zn", "r²SCAN": 0.7, "rev-vdW-DF2": 0.9}, {"member": "Ga", "r²SCAN": 0.46, "HSE06": 0.08, "rev-vdW-DF2": 0.73}, {"member": "As", "r²SCAN": 0.57, "HSE06": 0.14, "rev-vdW-DF2": 0.62}, {"member": "Sr", "r²SCAN": -4.35, "HSE06": -4.39, "rev-vdW-DF2": -4.23}, {"member": "Y", "note": "HSE06's value rests on elemental Y, and a hybrid is poorly suited to a metal with partly filled d bands.", "r²SCAN": -5.58, "HSE06": -5.7, "rev-vdW-DF2": -5.37}, {"member": "Nb", "note": "HSE06's value rests on elemental Nb, and a hybrid is poorly suited to a metal with partly filled d bands.", "r²SCAN": -2.25, "HSE06": -2.49, "rev-vdW-DF2": -2.01}, {"member": "Rh", "note": "HSE06's value rests on elemental Rh, and a hybrid is poorly suited to a metal with partly filled d bands.", "r²SCAN": 2.52, "HSE06": 1.76, "rev-vdW-DF2": 2.55}, {"member": "Pd", "note": "HSE06's value rests on elemental Pd, and a hybrid is poorly suited to a metal with partly filled d bands.", "r²SCAN": 2.38, "HSE06": 1.75, "rev-vdW-DF2": 2.49}, {"member": "Ag", "r²SCAN": 1.99, "HSE06": 1.7, "rev-vdW-DF2": 1.98}, {"member": "In", "r²SCAN": 0.42, "HSE06": 0.63, "rev-vdW-DF2": 0.51}, {"member": "Sn", "r²SCAN": 0.32, "HSE06": 0.15, "rev-vdW-DF2": 0.08}, {"member": "Sb", "r²SCAN": 0.34, "HSE06": 0.07, "rev-vdW-DF2": 0.37}, {"member": "La", "note": "HSE06's value rests on elemental La, and a hybrid is poorly suited to a metal with partly filled d bands.", "r²SCAN": -6.11, "HSE06": -6.23, "rev-vdW-DF2": -5.76}, {"member": "Ce", "note": "HSE06's value rests on elemental Ce, and a hybrid is poorly suited to a metal with partly filled d bands.", "r²SCAN": -5.86, "HSE06": -6.79, "rev-vdW-DF2": -5.26}, {"member": "Gd", "note": "The 4f electrons of Gd are held in the core, in the metal too, which may move all these values alike by some tenths of an eV. Its 4f electrons are held in the core.", "r²SCAN": -5.57, "HSE06": -5.63, "rev-vdW-DF2": -5.35}, {"member": "Er", "note": "The shift of VASP's values is 0.22 eV upwards. The 4f electrons of Er are held in the core, in the metal too, which may move all these values alike by some tenths of an eV. Its 4f electrons are held in the core.", "r²SCAN": -5.31, "HSE06": -5.44, "rev-vdW-DF2": -5.04}, {"member": "Hf", "note": "HSE06's value rests on elemental Hf, and a hybrid is poorly suited to a metal with partly filled d bands.", "r²SCAN": -4.67, "HSE06": -4.85, "rev-vdW-DF2": -4.31}, {"member": "W", "note": "HSE06's value rests on elemental W, and a hybrid is poorly suited to a metal with partly filled d bands. The shift of VASP's values is 0.52 eV downwards.", "r²SCAN": -0.17, "HSE06": -0.41, "rev-vdW-DF2": 0.16}, {"member": "Ir", "note": "HSE06's value rests on elemental Ir, and a hybrid is poorly suited to a metal with partly filled d bands.", "r²SCAN": 3.48, "HSE06": 2.93, "rev-vdW-DF2": 3.44}, {"member": "Pt", "note": "HSE06's value rests on elemental Pt, and a hybrid is poorly suited to a metal with partly filled d bands.", "r²SCAN": 2.72, "HSE06": 2.15, "rev-vdW-DF2": 2.82}, {"member": "Bi", "r²SCAN": 0.39, "HSE06": 0.26, "rev-vdW-DF2": 0.36}], "agreement": {"margin": 0.1, "all methods": {"on_each_member's_sign": {"agree": 23, "disagree": 3, "too_close_to_tell": 4}, "on_each_pair's_order": {"agree": 388, "disagree": 21, "too_close_to_tell": 26}}, "rev-vdW-DF2 against r²SCAN": {"on_each_member's_sign": {"agree": 27, "disagree": 2, "too_close_to_tell": 1}, "on_each_pair's_order": {"agree": 409, "disagree": 6, "too_close_to_tell": 20}, "mean_difference": 0.215, "mean_absolute_difference_as_percent_of_the_mean_size": 9.8, "mean_absolute_difference_in_changes_between_members_as_percent_of_their_mean_size": 7.1}, "HSE06 against r²SCAN": {"on_each_member's_sign": {"agree": 24, "disagree": 1, "too_close_to_tell": 3}, "on_each_pair's_order": {"agree": 343, "disagree": 13, "too_close_to_tell": 22}, "mean_difference": -0.408, "mean_absolute_difference_as_percent_of_the_mean_size": 16.9, "mean_absolute_difference_in_changes_between_members_as_percent_of_their_mean_size": 10.8}}}, {"quantity": "its charge with the Fermi level in mid-gap", "methods_and_checks": ["Each member is one guest atom in a supercell at one k-point, corrected for the cell's size, and usually by a larger cell in r²SCAN, which in narrow gaps has four. With VASP its structures were searched for in PBEsol and relaxed in r²SCAN, with rVV10 where that is named. The hybrids HSE06 and DD-RSH-CAM, in our DFT code, start mainly from those and from each other's, and r²SCAN's levels are set against HSE06's band edges, so the three aren't independent. Spin–orbit coupling is left out. Where an element has several sites, members may be on different ones. A value that isn't settled is left out, and the members' own records have further doubts. On 104 measured levels r²SCAN was 14% of the gap off on average, which passed our mark. It missed on 3d metals on a site and in Ge. On 105 measured levels HSE06 was 13% of the gap off on average, which passed our mark. It missed on 3d metals on a site, on interstitials and in Ge. On 98 measured levels DD-RSH-CAM was 16% of the gap off on average, which passed our mark. It missed on 3d metals on a site, on interstitials, in Ge, on single acceptors, on interstitial hydrogen and on 3d metals. The tests of the method as it's run here weren't blind: the calculation, and our rules for which values count, were refined after results on those cases had been seen, though nothing was fitted to them. In earlier blind tests against measurement, all three passed our mark on hydrogen and missed it on single donors, and r²SCAN passed it on 3d metals and missed it on single acceptors. In the tallies, a charge of 0 or two equal charges count as too close to tell."], "members": [{"member": "C", "r²SCAN": 2.0, "HSE06": 2.0, "DD-RSH-CAM": 2.0}, {"member": "Al", "r²SCAN": 1.0, "HSE06": 1.0, "DD-RSH-CAM": 1.0}, {"member": "Si", "r²SCAN": 2.0, "HSE06": 2.0, "DD-RSH-CAM": 2.0}, {"member": "Sc", "r²SCAN": 1.0, "HSE06": 1.0, "DD-RSH-CAM": 1.0}, {"member": "V", "note": "HSE06 isn't given the part of the larger supercell's change that it has already gained.", "r²SCAN": 3.0, "HSE06": 1.0, "DD-RSH-CAM": 1.0}, {"member": "Cr", "r²SCAN": 1.0, "HSE06": 0.0}, {"member": "Fe", "note": "It has no larger supercell.", "r²SCAN": 1.0, "HSE06": 0.0, "DD-RSH-CAM": 0.0}, {"member": "Co", "r²SCAN": 0.0, "HSE06": 0.0, "DD-RSH-CAM": 0.0}, {"member": "Cu", "r²SCAN": 0.0}, {"member": "Zn", "r²SCAN": 0.0, "DD-RSH-CAM": 0.0}, {"member": "Ga", "r²SCAN": 1.0, "HSE06": 1.0, "DD-RSH-CAM": 1.0}, {"member": "As", "r²SCAN": 1.0, "HSE06": 1.0, "DD-RSH-CAM": 1.0}, {"member": "Sr", "r²SCAN": 0.0, "HSE06": 0.0, "DD-RSH-CAM": 0.0}, {"member": "Y", "r²SCAN": 1.0, "HSE06": 1.0, "DD-RSH-CAM": 1.0}, {"member": "Nb", "r²SCAN": 3.0, "HSE06": 3.0, "DD-RSH-CAM": 3.0}, {"member": "Rh", "r²SCAN": -1.0, "HSE06": -1.0, "DD-RSH-CAM": 0.0}, {"member": "Pd", "r²SCAN": 0.0, "HSE06": 0.0, "DD-RSH-CAM": 0.0}, {"member": "Ag", "r²SCAN": -1.0, "HSE06": -1.0, "DD-RSH-CAM": -1.0}, {"member": "In", "r²SCAN": 1.0, "HSE06": 1.0, "DD-RSH-CAM": 1.0}, {"member": "Sn", "r²SCAN": 0.0, "HSE06": 0.0, "DD-RSH-CAM": 0.0}, {"member": "Sb", "r²SCAN": 1.0, "HSE06": 1.0, "DD-RSH-CAM": 1.0}, {"member": "La", "r²SCAN": 1.0, "HSE06": 1.0, "DD-RSH-CAM": 1.0}, {"member": "Ce", "r²SCAN": 1.0, "HSE06": 1.0, "DD-RSH-CAM": 1.0}, {"member": "Gd", "note": "Its 4f electrons are held in the core.", "r²SCAN": 1.0, "HSE06": 1.0, "DD-RSH-CAM": 1.0}, {"member": "Er", "note": "Its 4f electrons are held in the core.", "r²SCAN": 1.0, "HSE06": 1.0, "DD-RSH-CAM": 1.0}, {"member": "Hf", "r²SCAN": 2.0, "HSE06": 2.0, "DD-RSH-CAM": 2.0}, {"member": "W", "r²SCAN": 4.0, "HSE06": 4.0, "DD-RSH-CAM": 4.0}, {"member": "Ir", "r²SCAN": -1.0, "HSE06": -1.0, "DD-RSH-CAM": -1.0}, {"member": "Pt", "r²SCAN": 0.0, "HSE06": 0.0, "DD-RSH-CAM": 0.0}, {"member": "Bi", "r²SCAN": 1.0, "HSE06": 1.0, "DD-RSH-CAM": 1.0}], "agreement": {"all methods": {"on_each_member's_sign": {"agree": 20, "disagree": 0, "too_close_to_tell": 9}, "on_each_pair's_order": {"agree": 259, "disagree": 3, "too_close_to_tell": 143}}, "HSE06 against r²SCAN": {"on_each_member's_sign": {"agree": 21, "disagree": 0, "too_close_to_tell": 7}, "on_each_pair's_order": {"agree": 245, "disagree": 3, "too_close_to_tell": 130}, "mean_difference": -0.143, "mean_absolute_difference_as_percent_of_the_mean_size": 12.1, "mean_absolute_difference_in_changes_between_members_as_percent_of_their_mean_size": 21.7}, "DD-RSH-CAM against r²SCAN": {"on_each_member's_sign": {"agree": 20, "disagree": 0, "too_close_to_tell": 8}, "on_each_pair's_order": {"agree": 250, "disagree": 3, "too_close_to_tell": 125}, "mean_difference": -0.0714, "mean_absolute_difference_as_percent_of_the_mean_size": 12.5, "mean_absolute_difference_in_changes_between_members_as_percent_of_their_mean_size": 22.1}}}, {"quantity": "the distance from the guest to its nearest atom at that charge, in Å", "methods_and_checks": ["It is VASP's, in the first supercell, after a search in PBEsol, and wasn't checked against measurement. Each functional relaxes from the last one's structure, and stops once it's predicted to gain under 8 meV more (16 in r²SCAN, after its first step), so distances may be a few hundredths of an Å off its own minimum, or still the last one's."], "members": [{"member": "C", "r²SCAN": 1.28}, {"member": "Al", "r²SCAN": 1.81}, {"member": "Si", "r²SCAN": 1.61}, {"member": "Sc", "r²SCAN": 2.03}, {"member": "V", "note": "HSE06 isn't given the part of the larger supercell's change that it has already gained.", "r²SCAN": 1.6}, {"member": "Cr", "r²SCAN": 1.86}, {"member": "Fe", "note": "It has no larger supercell.", "r²SCAN": 1.84}, {"member": "Co", "r²SCAN": 1.99}, {"member": "Cu", "r²SCAN": 1.96}, {"member": "Zn", "r²SCAN": 2.02}, {"member": "Ga", "r²SCAN": 1.88}, {"member": "As", "r²SCAN": 1.81}, {"member": "Sr", "r²SCAN": 2.65}, {"member": "Y", "r²SCAN": 2.26}, {"member": "Nb", "r²SCAN": 1.89}, {"member": "Rh", "r²SCAN": 2.08}, {"member": "Pd", "r²SCAN": 2.03}, {"member": "Ag", "r²SCAN": 2.55}, {"member": "In", "r²SCAN": 2.25}, {"member": "Sn", "r²SCAN": 2.22}, {"member": "Sb", "r²SCAN": 2.02}, {"member": "La", "r²SCAN": 2.51}, {"member": "Ce", "r²SCAN": 2.49}, {"member": "Gd", "note": "Its 4f electrons are held in the core.", "r²SCAN": 2.39}, {"member": "Er", "note": "Its 4f electrons are held in the core.", "r²SCAN": 2.19}, {"member": "Hf", "r²SCAN": 1.96}, {"member": "W", "r²SCAN": 1.71}, {"member": "Ir", "r²SCAN": 2.08}, {"member": "Pt", "r²SCAN": 2.04}, {"member": "Bi", "r²SCAN": 2.17}]}]}